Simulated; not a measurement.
{"formula": "TaCrGa", "space_group": "Imma", "property": "relaxed structure and formation energy", "method": {"name": "r²SCAN", "program": "dft", "known_error": "On magnetic metals in our tests, it missed measured formation enthalpies by 0.08 eV per atom and volumes by 2% on average. Its competing phases and elements may have used any of our builds. Put on one zero, their energies agreed within 0.13 meV per atom in nine of ten, but about one magnetic run in fifty ended in another state."}, "notes": ["A learned potential took the relaxation's first steps, and DFT finished it. No distortion of lower symmetry was looked for, except any that an order of spins or orbitals brings, so the crystal may be unstable against one.", "The values with spin–orbit coupling rest on a further run, with no atom moved and the spins started along c. All the others leave it out.", "The hull is built from a list of measured and predicted phases of these elements, in the same method. Most of those were relaxed by a learned potential and then loosely by DFT, which in a few left the potential's cell as it was.", "In our tests the cohesive energies of 22 transition metals missed by 0.4 eV per atom on average, and a compound carries its elements' errors in proportion.", "The states at the Fermi level are averaged over about 0.1 eV.", "The formation energy is relative to bcc Ta, antiferromagnetic bcc Cr and α-Ga.", "Our list of phases has no other structure of this formula, so none was compared.", "r²SCAN puts the magnetic metals Cr, Fe and Co too low in energy beside many of their compounds, so one that has been made can seem unstable, most of all where that element is among its competing phases. In our tests, the formation energies of CoSb, Co₂P, Zr₂Co, HfCo₂, FeGe, FeSi and Cr₃Si lay about 0.1 to 0.2 eV per atom above measured ones, but those of Pt's alloys with Cr or Fe (CrPt₃, FePt, FePt₃ and Fe₃Pt) lay about as far below.", "r²SCAN can give a metal moments that are too large, or that the real one lacks, and can choose the wrong order."], "values": {"formation_energy_eV_per_atom": -0.158, "energy_above_hull_meV_per_atom": 77, "cohesive_energy_eV_per_atom": 4.92, "band_gap_eV": 0.0, "states_at_fermi_level_per_eV_per_atom": 0.59, "unenhanced_sommerfeld_coefficient_mJ_per_K2_per_mol_of_atoms": 1.38, "density_g_per_cm3": 11.28, "volume_Å3_per_atom": 14.85, "magnetic_order": "antiferromagnetic", "kind_of_order_is_decided_in_this_method": true, "net_moment_μB_per_formula_unit": 0.0, "formation_energy_with_spin_orbit_eV_per_atom": -0.162, "band_gap_with_spin_orbit_eV": 0.0, "states_at_fermi_level_with_spin_orbit_per_eV_per_atom": 0.6, "dimensions_of_bonding": 3, "is_polar": false, "nearest_neighbours_Å": {"Cr–Cr": 2.46, "Cr–Ga": 2.51, "Ta–Ga": 2.92}, "neighbours": {"Ta": "6 Ga (4 at 2.92 and 2 at 2.93 Å), 6 Cr at 2.96 Å and 4 Ta (2 at 3.00 and 2 at 3.14 Å)", "Cr": "2 Cr at 2.46 Å, 4 Ga at 2.51 Å and 6 Ta at 2.96 Å [icosahedron]", "Ga": "4 Cr at 2.51 Å, 2 Ga at 2.55 Å and 6 Ta (4 at 2.92 and 2 at 2.93 Å) [icosahedron]"}, "lowest_mixture_of_other_formulas": [{"formula": "Ta3Ga2", "space_group": "P4/mbm", "share_of_atoms": 0.556, "formation_energy_eV_per_atom": -0.364, "structure_is_from": "the Materials Project"}, {"formula": "Cr4Ga", "space_group": "I4/m", "share_of_atoms": 0.37, "formation_energy_eV_per_atom": -0.062, "structure_is_from": "Alexandria"}, {"formula": "CrGa", "space_group": "P4/mmm", "share_of_atoms": 0.074, "formation_energy_eV_per_atom": -0.126, "structure_is_by_analogy": true}], "energy_above_that_mixture_meV_per_atom": 77}, "structure": {"cell": {"a": 4.926, "b": 5.096, "c": 7.099}, "sites": [["Ta", "4e", 0, 0.25, 0.629], ["Cr", "4c", 0.25, 0.25, 0.25], ["Ga", "4a", 0, 0, 0]], "relaxed_in": "r²SCAN", "before_relaxation": {"source": "a calculated one from the Alexandria database", "space_group": "Imma", "cell": {"a": 4.905, "b": 5.083, "c": 7.034}, "sites": [["Ta", "4e", 0, 0.25, 0.6218], ["Cr", "4c", 0.25, 0.25, 0.25], ["Ga", "4a", 0, 0, 0]]}}, "run_times": {"relaxation_and_ground_state": ["The learned potential PET-OMat, first guess at the structure, which DFT may not use (6 atoms): 8 s on 4 vCPUs (Intel Xeon).", "r²SCAN single point, 9 runs (6 atoms): from 10 s (5×5×5 k-mesh, spin-polarised) to 32 s (10×10×10 k-mesh, spin-polarised) on 4 vCPUs (AMD EPYC), summing to 2.8 min.", "r²SCAN single point, 12 runs (spin-polarised): from 8 s (12 atoms, 256 k-points, light settings) to 45 s (24 atoms, 128 k-points, light settings) on 16 vCPUs (AMD EPYC), summing to 3.9 min.", "r²SCAN relaxation, 9 runs (spin-polarised): from 11 s (6 atoms, 432 k-points, 6 steps) to 31 s (12 atoms, 240 k-points, 8 steps) on 16 vCPUs (AMD EPYC), summing to 2.5 min.", "r²SCAN single point (6 atoms, 8×8×8 k-mesh, spin-polarised, light settings): 27 s on 4 vCPUs (AMD EPYC).", "r²SCAN single point with band energies (12 atoms, 490 k-points, bands at 236 k-points, spin-polarised): 26 s on 16 vCPUs (AMD EPYC).", "r²SCAN single point with density of states (12 atoms, 96 k-points, 768-point k-mesh for the density of states, spin-polarised): 20 s on 16 vCPUs (AMD EPYC).", "r²SCAN+SOC single point with density of states (12 atoms, 96 k-points, 768-point k-mesh for the density of states): 56 s on 16 vCPUs (AMD EPYC).", "Together these used 2.4 vCPU-hours."]}}